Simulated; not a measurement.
{"formula": "In10RhS10", "space_group": "Pbam", "property": "relaxed structure and formation energy", "method": {"name": "r²SCAN+rVV10", "program": "dft", "known_error": "On compounds with a large volume per atom in our tests, it missed measured formation enthalpies by 0.06 eV per atom and volumes by 1.7% on average. Its competing phases and elements may have used any of our builds. Put on one zero, their energies agreed within 0.13 meV per atom in nine of ten, but about one magnetic run in fifty ended in another state."}, "notes": ["The hull is built from a list of measured and predicted phases of these elements, in the same method. Most of those were relaxed by a learned potential and then loosely by DFT, which in a few left the potential's cell as it was.", "In our tests the cohesive energies of 22 transition metals missed by 0.4 eV per atom on average, and a compound carries its elements' errors in proportion.", "The states at the Fermi level are averaged over about 0.1 eV.", "A label such as In1 counts that element's sites, in the structure's order.", "The formation energy is relative to fcc In, fcc Rh and orthorhombic S₈.", "Our list of phases has no other structure of this formula, so none was compared.", "r²SCAN+rVV10 can give a metal moments that are too large, or that the real one lacks, and can choose the wrong order."], "caution": "Some of these results are doubtful; see the notes after them.", "structure": {"cell": {"a": 11.362, "b": 11.862, "c": 7.585}, "sites": [["In", "4e", 0, 0, 0.2227], ["In", "4g", 0.1464, 0.3368, 0], ["In", "4h", 0.137, 0.277, 0.5], ["In", "8i", 0.1255, 0.5827, 0.2495], ["Rh", "2c", 0, 0.5, 0], ["S", "4g", 0.1169, 0.882, 0], ["S", "4h", 0.0802, 0.7234, 0.5], ["S", "4h", 0.2286, 0.4603, 0.5], ["S", "8i", 0.1625, 0.1681, 0.2259]], "relaxed_in": "r²SCAN+rVV10", "before_relaxation": {"source": "a calculated one from the Open Quantum Materials Database", "space_group": "Pbam", "cell": {"a": 11.52, "b": 12.044, "c": 7.758}, "sites": [["In", "4e", 0, 0, 0.2149], ["In", "4g", 0.1434, 0.3339, 0], ["In", "4h", 0.1358, 0.2766, 0.5], ["In", "8i", 0.1257, 0.5797, 0.2513], ["Rh", "2c", 0, 0.5, 0], ["S", "4g", 0.1173, 0.8833, 0], ["S", "4h", 0.0802, 0.7189, 0.5], ["S", "4h", 0.2273, 0.4591, 0.5], ["S", "8i", 0.1629, 0.1683, 0.2281]]}}, "values": {"formation_energy_eV_per_atom": -0.64, "energy_above_hull_meV_per_atom": 66, "cohesive_energy_eV_per_atom": 3.64, "band_gap_eV": 0.0, "states_at_fermi_level_per_eV_per_atom": 0.04, "unenhanced_sommerfeld_coefficient_mJ_per_K2_per_mol_of_atoms": 0.09, "density_g_per_cm3": 5.11, "volume_Å3_per_atom": 24.34, "magnetic_order": "ferromagnetic", "kind_of_order_is_decided_in_this_method": false, "net_moment_μB_per_formula_unit": 0.98, "dimensions_of_bonding": 3, "is_polar": false, "nearest_neighbours_Å": {"In–S": 2.41, "In–Rh": 2.55}, "neighbours": {"In1": "4 S (2 at 2.56 and 2 at 2.72 Å) [InS₄, with angles of 88, 93, 98 and 179°]", "In2 and In4": "1 Rh at 2.55 to 2.56 Å and 3 S at 2.58 to 2.74 Å [InS₃, with angles of 81 to 95°]", "In3": "5 S (4 at 2.41 to 2.47 and 1 at 3.28 Å)", "Rh": "6 In (2 at 2.55 and 4 at 2.56 Å) [octahedron, angles 85 to 95°]", "S1": "3 In (2 at 2.56 and 1 at 2.74 Å)", "S2": "4 In (1 at 2.47, 2 at 2.58 and 1 at 3.28 Å)", "S3": "3 In (1 at 2.41 and 2 at 2.66 Å)", "S4": "4 In at 2.46 to 2.72 Å"}, "shortest_distances_of_other_pairs_Å": {"In–In": 3.38}, "lowest_mixture_of_other_formulas": [{"formula": "InS", "space_group": "Pnnm", "share_of_atoms": 0.61, "formation_energy_eV_per_atom": -0.706, "structure_is_from": "the Materials Project"}, {"formula": "In2S3", "space_group": "I4_1/amd", "share_of_atoms": 0.286, "formation_energy_eV_per_atom": -0.772, "structure_is_from": "the Materials Project"}, {"formula": "Rh5In6", "space_group": "P-3m1", "share_of_atoms": 0.105, "formation_energy_eV_per_atom": -0.521, "structure_is_from": "our own calculations"}], "energy_above_that_mixture_meV_per_atom": 66}, "notes_on_the_results": {"notes": ["DFT reaches this structure both by itself and after a learned potential has taken the relaxation's first steps. No distortion of lower symmetry was looked for, except any that an order of spins or orbitals brings, so the crystal may be unstable against one.", "Through its 3 to 5 S, each In shares edges with 0 to 2 In, and corners with 4 to 10 In (In–S–In 98 to 169°). That count leaves out Rh.", "The magnetic order is undecided, since a rougher run with opposed spins, which are slight within the atomic spheres, ended near or below parallel spins and wasn't followed up.", "It has no gap, as the valence and conduction bands overlap, by at least 0.35 eV."]}, "run_times": {"relaxation_and_ground_state": ["The learned potential PET-MAD, first guess at the structure, which DFT may not use (42 atoms): 15 s on 4 vCPUs (AMD EPYC).", "r²SCAN+rVV10 single point, 14 runs: from 9 s (42 atoms, 45 k-points, light settings) to 1.9 min (84 atoms, 3×3×3 k-mesh, spin-polarised, light settings) on 16 vCPUs, summing to 9.3 min.", "r²SCAN+rVV10 relaxation, 3 runs (42 atoms): from 29 s (16 k-points, spin-polarised, 5 steps) to 3.5 min (54 k-points, spin-polarised, 9 steps) on 16 vCPUs, summing to 5.6 min.", "r²SCAN+rVV10 single point with band energies, 3 runs (42 atoms, 90 k-points, spin-polarised): from 46 s (bands at 10 k-points) to 3.0 min (bands at 48 k-points) on 16 vCPUs, summing to 5.1 min.", "Together these used 5.3 vCPU-hours."]}}